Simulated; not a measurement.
{"formula": "Ba2AgGa", "space_group": "R3m", "property": "orbital make-up of the electronic states", "method": {"name": "r²SCAN+rVV10, with Löwdin's projections of the states", "program": "our DFT code", "known_error": "In our tests on 61 crystals, our DFT code and VASP agreed within 0.05 eV on a centre and 1 point on a share nine times in ten, but another choice of orbitals often changes a share by 10 to 60% of itself, and typically moves a centre by 0.1 eV, or by 0.3 for an early metal's d and 0.7 for a metal's p."}, "notes": ["Our DFT code projects the states on free atoms' orbitals, made orthogonal by Löwdin's method, and our own script averages over energy, so counts and shares are approximate."], "caution": "Some of these results are doubtful; see the notes after them.", "structure": {"cell": {"a": 4.729, "c": 24.636}, "sites": [["Ba", "3a", 0, 0, 0], ["Ba", "3a", 0, 0, 0.1685], ["Ag", "3a", 0, 0, 0.4175], ["Ga", "3a", 0, 0, 0.7509]], "relaxed_in": "r²SCAN+rVV10", "starting_structure": "a calculated one from the Alexandria database"}, "values": {"filled_shells": null, "shares_at_the_fermi_level_percent": null}, "ground_state": {"method": "r²SCAN+rVV10", "program": "our DFT code", "energy_above_hull_meV_per_atom": 52, "magnetic_order": "ferromagnetic", "kind_of_order_is_decided_in_this_method": false}, "notes_on_the_results": {"notes": ["A run for this analysis departs from the ground state's: a moment differs by 0.17 μB. So one of the two isn't converged, or they are in different states. For that reason its figures, which follow, don't count as the crystal's values. Filled states per atom, of the shells that this analysis covers, with their centre, and in brackets their mean energies around the 10% and the 90% mark: Ba 5p, 6.0 electrons at −14.40 eV (−14.63 to −14.26); Ag 4d, 9.8 electrons at −5.17 eV (−5.65 to −4.72); Ga 4s, 1.6 electrons at −5.98 eV (−7.05 to −2.23); Ga 4p, 3.1 electrons at −1.48 eV (−5.59 to −0.32). Energies are from the Fermi level, and states are counted down to −12 eV, or −17 for Ba 5p, Ga 4s and Ga 4p. A shell may have gaps between its marks, and a little weight in a distant band can pull either one far out.", "A run for this analysis departs from the ground state's: a moment differs by 0.17 μB. So one of the two isn't converged, or they are in different states. For that reason its figures, which follow, don't count as the crystal's values. States at the Fermi level, per eV and per atom of each element: Ba 5d 0.513, Ag 4d 0.033, Ga 4s 0.026 and Ga 4p 0.556. So the states there are 51% Ba 5d, 2% Ag 4d, 1% Ga 4s, 28% Ga 4p and 19% in other orbitals. The d shell of Ba is wide enough to take in part of its neighbours' states, so its share can be too high. All the states, of both spins, per eV and atom: 0.505 at the Fermi level. Below it they average 0.426 over 0.3 eV and 0.660 over 1.5 eV, and above it 1.477 and 1.147. Within 1.5 eV of the Fermi level, and averaged over about 0.1 eV, that density is highest (1.76) at +0.65 eV, and stays above half of that from +0.53 to +1.03 eV. It is lowest (0.23) at the lower end of that range.", "The remaining notes are on the crystal's structure and ground state.", "The magnetic order is undecided, since no order with opposed spins was tried. DFT often gives a metal weak moments that the real one lacks, so this one's may not be real."]}, "run_times": {"this_property": ["Our DFT code, r²SCAN+rVV10 single point with density of states, 8 runs (4 atoms, 16×16×16 k-mesh for the density of states, spin-polarised): from 92 s (9×9×9 k-mesh) to 3.0 min (13×13×13 k-mesh) on 16 vCPUs (AMD EPYC), summing to 17 min.", "Of these, the runs added for the analysis of the shells (methods run: r²SCAN+rVV10) used 2.3 vCPU-hours.", "Of these, the runs added for the analysis of the Fermi level (methods run: r²SCAN+rVV10) used 2.2 vCPU-hours.", "A calculation may also rest on runs that weren't added for it."]}}